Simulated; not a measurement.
{"formula": "Ba6MgGa2", "space_group": "Immm", "property": "altermagnetism and spin splitting", "method": {"name": "r²SCAN", "program": "dft", "known_error": "Its classing of a given order agreed with a second analysis for all 137 antiferromagnets in our tests, so it is as sure as the calculated order and structure."}, "caution": "The crystal's structure or ground state is in some doubt; see the notes after the results.", "structure": {"cell": {"a": 11.464, "b": 11.78, "c": 12.362}, "sites": [["Ba", "8l", 0, 0.192, 0.2409], ["Ba", "8m", 0.3257, 0, 0.3311], ["Ba", "8n", 0.2793, 0.1804, 0], ["Mg", "2a", 0, 0, 0], ["Mg", "2c", 0.5, 0.5, 0], ["Ga", "4g", 0, 0.3291, 0], ["Ga", "4j", 0.5, 0, 0.1012]], "relaxed_in": "r²SCAN", "starting_structure": "a calculated one from the Alexandria database"}, "values": {"is_altermagnet": false, "largest_spin_moment_within_a_sphere_μB": 0.11}, "ground_state": {"method": "r²SCAN", "program": "dft", "energy_above_hull_meV_per_atom": 25, "magnetic_order": "antiferromagnetic"}, "notes_on_the_results": {"notes": ["In the calculated order, spins are parallel out to 7.26 Å, and opposed in half of the Ba3–Mg2 pairs at 7.28 Å and in half of the Ba1–Mg2 pairs at 7.41 Å. An element's sites are numbered as they come in the structure. The real crystal's pattern can be another.", "It isn't an altermagnet, since a translation takes one spin's atoms to the other's, which makes the two spins' bands the same at every k-point. None of the orders that were searched is one.", "The remaining notes are on the crystal's structure and ground state.", "DFT often gives a metal weak moments that the real one lacks, so this one's may not be real.", "In its magnetic order, a distortion shifts atoms by up to 0.03 Å, which is averaged out in the structure that is given."]}}